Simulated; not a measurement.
{"formula": "RhPdPt4", "space_group": "Fddd", "property": "magnetic ground state among collinear orders", "method": {"name": "r²SCAN", "program": "dft", "known_error": "On metals with no moment on V to Ni or in an f shell in our tests, it told rightly whether a magnet has a net moment or is an antiferromagnet in 4 of 7, gave moments to 7 of 18 that have no magnetic order, and made weak magnets' moments several times too large. Its competing phases and elements may have used any of our builds. Put on one zero, their energies agreed within 0.13 meV per atom in nine of ten, but about one magnetic run in fifty ended in another state."}, "notes": ["The moments are spins alone, and a site's is that within a sphere whose radius is about 0.4 of its atom's shortest bond.", "A label such as Pt1 counts that element's sites, in the structure's order.", "The values with spin–orbit coupling rest on a further run, with no atom moved and the spins started along c. All the others leave it out.", "The polarisation is averaged over about 0.1 eV.", "The magnetic orders were compared without spin–orbit coupling, which is strong on Rh, and can change which is lowest.", "r²SCAN can give a metal moments that are too large, or that the real one lacks, and can choose the wrong order."], "caution": "Some of these results are doubtful; see the notes after them.", "values": {"magnetic_order": "ferromagnetic", "kind_of_order_is_decided_in_this_method": true, "net_moment_μB_per_formula_unit": 2.52, "magnetisation_T": 0.33, "site_moments_μB": {"Rh": 0.94, "Pd": 0.32, "Pt1": 0.3, "Pt2": 0.37}, "spin_polarisation_at_fermi_level_percent": 0, "with_spin_orbit": {"sizes_of_spin_moments_μB": {"Rh": 0.74, "Pd": 0.22, "Pt": 0.24}, "net_spin_moment_μB_per_formula_unit": 1.85}, "without_it_on_the_same_k_points": {"sizes_of_spin_moments_μB": {"Rh": 0.94, "Pd": 0.32, "Pt": 0.34}, "net_spin_moment_μB_per_formula_unit": 2.54}, "list_of_orders": [{"order": "parallel spins", "energy_meV_per_magnetic_atom": 0}, {"order": "spins opposed in half of the Rh–Rh pairs at 4.80 Å (0.4 μB on Rh and 0.1 μB on Pt)", "energy_meV_per_magnetic_atom": 43}, {"order": "no moments", "energy_meV_per_magnetic_atom": 45}]}, "structure": {"origin_choice": 2, "cell": {"a": 5.519, "b": 7.856, "c": 16.618}, "sites": [["Rh", "8a", 0.125, 0.125, 0.125], ["Pd", "8b", 0.125, 0.125, 0.625], ["Pt", "16g", 0.125, 0.125, 0.2911], ["Pt", "16g", 0.125, 0.125, 0.4569]], "relaxed_in": "r²SCAN", "starting_structure": "a calculated one from the Alexandria database"}, "ground_state": {"method": "r²SCAN", "program": "dft", "energy_above_hull_meV_per_atom": 14}, "notes_on_the_results": {"notes": ["By their coarse meshes of k-points, the list's energies can be several meV off.", "This is the lowest state found from 12 collinear starts. The list's distances and energies, per Rh, are from rougher runs with fewer k-points, on the structure relaxed from parallel spins. With the two compared states relaxed and with the full k-points, the best other state, which has no moments, lies 24 meV per Rh higher."]}}